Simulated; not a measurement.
{"formula": "FeGaF6", "space_group": "R-3", "property": "altermagnetism and spin splitting", "method": {"name": "r²SCAN+U (U = 2.5 eV on Fe)", "program": "dft", "known_error": "Its classing of a given order agreed with a second analysis for all 137 antiferromagnets in our tests, so it is as sure as the calculated order and structure."}, "notes": ["These values belong to the calculated collinear order, which may well not be the real one, and another order would have others.", "The remaining notes are on the crystal's structure and ground state.", "In our tests on five chlorides and bromides, the gap in r²SCAN with a U was up to 1.5 eV too narrow. We have tested no fluoride, whose gap may be several eV too narrow.", "r²SCAN+U can choose the wrong magnetic order, or give one to a crystal that really has none."], "values": {"is_altermagnet": false, "largest_spin_moment_within_a_sphere_μB": 4.12}, "structure": {"cell": {"a": 5.016, "c": 13.287}, "sites": [["Fe", "3a", 0, 0, 0], ["Ga", "3b", 0, 0, 0.5], ["F", "18f", 0.005, 0.3865, 0.2489]], "relaxed_in": "r²SCAN+U (U = 2.5 eV on Fe)", "starting_structure": "a calculated one from the Alexandria database"}, "ground_state": {"method": "r²SCAN+U", "program": "dft", "energy_above_hull_meV_per_atom": 7, "magnetic_order": "antiferromagnetic"}, "notes_on_the_results": {"notes": ["In the calculated order, spins are opposed in 2/3 of the Fe–Fe pairs at 5.02 Å and in 2/3 at 5.29 Å. The real crystal's pattern can be another.", "It isn't an altermagnet, since a translation takes one spin's atoms to the other's, which makes the two spins' bands the same at every k-point. None of the orders that were searched is one."]}}